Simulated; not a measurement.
{"formula": "BaIn2Se2S2", "space_group": "Cccm", "property": "Seebeck coefficient against doping and temperature", "of": {"carriers": "electrons"}, "method": {"name": "Boltzmann equation at a constant relaxation time, on HSE06's bands with spin–orbit coupling, as our own script fitted them to its levels and r²SCAN's", "program": "The DFT code and BoltzTraP2 26.3.1", "known_error": "In our only tests with gaps over 1 eV in r²SCAN, on three oxides and TiCoSb, whose gaps reach 2.2 eV, it fell short of all 14 measured coefficients, typically by a third. Our checks add no k-points between the lines that a note describes, so a value can occasionally be off by several times what they show, above all where many bands cross near an edge, as in a supercell."}, "notes": ["Each mass is that of one parabolic band with as many electrons and the same conductivity or Seebeck coefficient.", "The values without an axis are for grains of all orientations side by side.", "While one sign of carrier conducts, the coefficient depends on how the relaxation time changes with energy, and not on its length. The second set of values has scattering in proportion to the density of states, which in doped crystals missed measurements by more, nearly always falling short, and sometimes had the wrong sign.", "Doping only moves the Fermi level in the static crystal's bands, which is crude at 10²¹ per cm³. Phonon drag and polarons are left out, and whether the crystal can be so doped or so heated isn't calculated.", "The remaining notes are on the crystal's structure and ground state.", "The gap in r²SCAN+rVV10 is typically 20 to 30% too narrow, by our tests."], "structure": {"cell": {"a": 6.68, "b": 11.146, "c": 11.118}, "sites": [["Ba", "4a", 0, 0, 0.25], ["In", "8l", 0.0035, 0.2711, 0], ["Se", "8k", 0.25, 0.25, 0.3236], ["S", "8l", 0.2212, 0.0834, 0]], "relaxed_in": "r²SCAN+rVV10", "starting_structure": "a calculated one, made by putting other elements into a structure from the Materials Project or the Crystallography Open Database and relaxing it with the learned potential PET-OMat"}, "values": {"net_doping_per_cm3": [1e+18, 1e+19, 1e+20, 1e+21], "seebeck_coefficient_microvolt_per_K": {"300 K": [-338, -158, -92, -23], "600 K": [-476, -290, -163, -55], "900 K": [-580, -387, -220, -88]}, "seebeck_coefficient_with_scattering_by_density_of_states_microvolt_per_K": {"300 K": [-287, -108, 19, 15], "600 K": [-375, -183, -29, 8], "900 K": [-447, -252, -81, -1]}, "seebeck_coefficient_by_axis_microvolt_per_K": {"a": {"300 K": [-340, -160, -103, -19], "600 K": [-489, -304, -177, -51], "900 K": [-594, -400, -231, -87]}, "b": {"300 K": [-334, -154, -65, -35], "600 K": [-449, -260, -123, -66], "900 K": [-540, -347, -183, -90]}, "c": {"300 K": [-337, -157, -86, -29], "600 K": [-471, -284, -158, -60], "900 K": [-575, -382, -217, -91]}}, "conductivity_over_relaxation_time_1e18_per_ohm_m_s": {"300 K": [0.098, 0.95, 7.6, 47], "600 K": [0.084, 0.82, 6.9, 42], "900 K": [0.067, 0.66, 5.9, 38]}, "conductivity_over_relaxation_time_by_axis_1e18_per_ohm_m_s": {"a": {"300 K": [0.15, 1.5, 13, 93], "600 K": [0.14, 1.3, 12, 82], "900 K": [0.12, 1.1, 11, 72]}, "b": {"300 K": [0.065, 0.62, 4.2, 13], "600 K": [0.051, 0.48, 3.4, 13], "900 K": [0.034, 0.33, 2.6, 13]}, "c": {"300 K": [0.079, 0.77, 5.9, 35], "600 K": [0.067, 0.64, 5.2, 32], "900 K": [0.052, 0.51, 4.4, 28]}}, "fermi_level_above_the_conduction_band_bottom_eV": {"300 K": [-0.03, 0.04, 0.19, 0.42], "600 K": [-0.14, -0.01, 0.15, 0.4], "900 K": [-0.29, -0.1, 0.1, 0.37]}, "conductivity_mass_in_electron_masses": {"300 K": [0.29, 0.3, 0.37, 0.6], "600 K": [0.33, 0.34, 0.41, 0.67], "900 K": [0.42, 0.43, 0.48, 0.75]}, "seebeck_mass_in_electron_masses": {"300 K": [0.3, 0.31, 0.7, 0.75], "600 K": [0.44, 0.47, 0.75, 0.93], "900 K": [0.65, 0.67, 0.82, 1.0]}, "highest_power_factor_over_relaxation_time_1e10_W_per_m_K2_s": {"300 K": 9.3, "600 K": 24, "900 K": 37}, "doping_at_that_power_factor_per_cm3": {"300 K": 3e+20, "600 K": 3e+20, "900 K": 4e+20}, "seebeck_coefficient_at_that_power_factor_microvolt_per_K": {"300 K": -72, "600 K": -118, "900 K": -142}, "with_a_coefficient_of_at_least_100_microvolt_per_K": {"highest_power_factor_over_relaxation_time_1e10_W_per_m_K2_s": {"300 K": 2.8}, "doping_at_that_power_factor_per_cm3": {"300 K": 3e+19}, "seebeck_coefficient_at_that_power_factor_microvolt_per_K": {"300 K": -101}}, "gap_of_these_bands_eV": 2.96}, "ground_state": {"method": "r²SCAN+rVV10", "program": "dft", "energy_above_hull_meV_per_atom": 13, "magnetic_order": "none"}, "notes_on_the_results": {"notes": ["The bands are r²SCAN's, corrected by a fit to HSE06's own levels at 37 k-points. Near the edges the fit misses a point that is left out of it by about 5 meV, on average.", "The bands have a gap of 2.96 eV, against a gap of 2.49 eV in r²SCAN with spin–orbit coupling.", "Within 0.3 eV of their bottom, the conduction bands have minima at Γ (one valley) and at a point near k = (0.51, 0.01, 0) (2 valleys, 0.18 eV higher). Here k is in the reciprocal axes of the conventional cell. Valleys with a barrier of under 15 meV between them count as one. Where two bands cross, the interpolation can make the crossing look like a valley.", "The sums count the calculated bands' states within 1.2 eV of the band edges, with BoltzTraP2's limit on the Fermi function's argument (fd._FD_XMAX) set to 60. For the second set, our script finds the mean squared velocity at each energy in bins of 0.005 meV, on up to eight randomly shifted k-meshes.", "BoltzTraP2 interpolated the bands from 334 k-points that symmetry leaves distinct, and misses further points near the edges by about 1 meV. The crystal's lattice planes lie up to 11.1 Å apart, so each k-point near a band edge was put on a line of 12 across the zone, at right angles to those planes. As a check, the sums were repeated with lines of half as many, and with a Fourier series that is smoother from one line to the next, each time with other random shifts. That changes the given tables of Seebeck coefficients and conductivities by 3% or less, with a coefficient's size taken as at least 86 μV/K and at most 500.", "The highest power factor is sought among the dopings of 10¹⁷ to 10²¹ per cm³ that give the coefficient the carriers' own sign, and leave the Fermi level within 0.5 eV of the gap. At 300 K its coefficient is under 100 μV/K in size, so the carriers' own conduction of heat would leave a poor thermoelectric."]}, "run_times": {"this_property": ["r²SCAN single point, 2 runs (14 atoms): 12 s (24 k-points) and 22 s (108 k-points) on 4 vCPUs (AMD EPYC).", "r²SCAN single point with band energies (14 atoms, 24 k-points, bands at 44 k-points): 10 s on 16 vCPUs (AMD EPYC).", "r²SCAN single point with band energies (14 atoms, 24 k-points, bands at 9 k-points): 21 s on 4 vCPUs (AMD EPYC).", "r²SCAN+SOC single point with band energies, 5 runs (14 atoms, 24 k-points): from 19 s (bands at 5 k-points) to 50 s (bands at 26 k-points) on 16 vCPUs, summing to 2.6 min.", "Gaussian-process model of a hybrid's correction to the bands, 3 runs: 1 to 2 s each on 4 vCPUs (Intel Xeon), summing to 4 s.", "HSE06+SOC single point with band energies, 4 runs (14 atoms, 16 k-points, light settings): from 51 s to 3.0 min (both of those: bands at 9 k-points) on 32 vCPUs, summing to 6.8 min.", "r²SCAN+SOC single point with band energies, 3 runs (14 atoms, 24 k-points, bands at 68 k-points): 46 s to 1.9 min each on 16 vCPUs (Intel Xeon), summing to 3.5 min.", "BoltzTraP2, band interpolation and Boltzmann transport, 3 runs (14 atoms, 13 bands): from 14 s to 16 s (both of those: 334 irreducible k-points) on 4 vCPUs (Intel Xeon), summing to 45 s.", "BoltzTraP2, band interpolation and search for valleys (14 atoms, 13 bands, 136 irreducible k-points): 2 s on 4 vCPUs (Intel Xeon).", "Together these used 5.4 vCPU-hours."]}}